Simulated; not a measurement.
{"property": "capture of carriers at a defect's level", "host": "wurtzite AlN", "formula": "AlN", "space_group": "P6_3mc", "defect": "Ge on a site of N", "symbol": "Ge_N", "level": "(+2/+1)", "series": ["Capture at the levels of Ge_N in wurtzite AlN", "Capture at the (+2/+1) level of Ge_N in wurtzite AlN, alone and with a neighbouring defect", "Capture at the (+2/+1) level of defects on a site of N in wurtzite AlN", "Capture at the (+2/+1) level of Ge on an anion's site, in several hosts"], "method": "Every value is calculated by DFT, and not measured, in our plane-wave PAW DFT code. Each is under its method's name: the screened hybrid HSE06; DD-r²SCAN, which is r²SCAN with a share of 1/ε∞ = 0.236 of unscreened exact exchange; the middle-range hybrid HISS; or plain r²SCAN, whose gap is too narrow. The cell has 160 sites, on r²SCAN's lattice, with one mean-value k-point and smooth cutoffs centred on 480 eV (HSE06 and HISS) and 510 eV (DD-r²SCAN and r²SCAN). Each charge's start came from a search of many sites, shapes and spins in r²SCAN and HSE06. HSE06 relaxed those starts. To find two states that a downhill path joins, one charge's structure is then given the other charge and relaxed. Each method relaxed both states at those spins, and followed each along the line through the minima, with closed shells kept unpolarised. Lower electronic states were searched for at both minima's structures, and not at the other points. The points take a looser SCF tolerance than the default, which moved a test's energy by under 0.2 meV. Where the carrier leaves its orbital on the defect, the difference of the two curves is extended as a straight line. Levels have Kumagai and Oba's correction (Phys. Rev. B 89, 195205), and count from that method's own band edges. The ions beyond the cell are added, as a second vibration that a point charge displaces, to the relaxation energies, Huang–Rhys factors, light, barriers and cross-sections. Cross-sections follow Alkauskas, Yan and Van de Walle (Phys. Rev. B 90, 075202), on each method's anharmonic curves. All take HSE06's electron–phonon coupling with the bands within 26 meV of the edge, uncorrected for the cell's charge, and a point charge's Sommerfeld factor at HSE06's harmonic mean mass. That analysis is by our own code. There is no spin–orbit coupling, dispersion term, vibrational entropy or narrowing of the gap by vibrations.", "lab_check": {"result": "This kind missed most of the marks that were set before it was compared with measurements. Only its levels passed. The figures are HSE06's, mostly for Si, Ge and GaN, and no gate oxide or silicon nitride was checked.", "levels": "Passed in HSE06 and DD-r²SCAN, and missed in the other two. 55 of 57 were found, and missed by 0.13 eV on average (10% of the gap), and by up to 0.67. DD-r²SCAN's missed by 0.13, HISS's by 0.18 and r²SCAN's by 0.28. Differences within a host missed by 0.14 eV, which is 90% of their mean size, though those over 0.2 eV had the right sign in 93% of pairs. The only three in oxides (Ga₂O₃ and ZnO) were all about 0.4 eV too shallow (34 to 71% of their depth). HSE06's gaps of GaN and AlN are 8% too narrow, and the other hybrids' 5 to 16% too wide. Oxides' gaps may be further off.", "relaxation_energies": "Missed. 20 were too large by 0.17 eV on average (53% of the measured mean), as an offset and not a factor, and the other hybrids' were larger still. In GaN about 0.07 eV of that comes from how the measured ones are defined. Changes within a host were good to 28%, and those over 0.1 eV had the right sign in 96% of pairs. Ten phonon energies were 37% too low, largely as they leave out the ions beyond the cell.", "light": "Missed. All 16 energies were too low, by 0.45 eV on average (17%; DD-r²SCAN's missed by 12% and HISS's by 11%) and by up to 1.3 in ZnO, though changes over 0.2 eV within a host all had the right sign. Ten widths in GaN were within 11% on average, but their order was unreliable.", "cross_sections": "Missed badly. 30 of 44 got a value. The 16 that release under three times their relaxation energy were off by a median factor of 10, and by up to 10⁵. The other 14 were off by a median factor of about 6,000, and by up to 10¹⁰ or more, nearly all too low, as were all 7 at attractive centres.", "barriers": "Missed. The cross-sections' own had a value for only 11, which missed by 0.02 eV on average, or as much as their size. Of the 16 classical barriers on the curves, 8 were under 0.1 eV, and the rest were 0.12 to 2.3 eV. So a high barrier or a small cross-section here doesn't show that the real capture is slow."}, "known_error": "A random sample, of 69 levels of 25 defects, was repeated in HSE06 in a cell about twice as large, at one k-point. In gaps over 2 eV the levels moved by 0.3% of the gap on average, the relaxation energies by 1.5% of their mean and the barriers by 5% of theirs. In narrower gaps those were 1.3%, 7% and 27%, the last mostly in a few cases. Cross-sections typically moved under twofold, but at worst by over 10⁵ (in Ge). By the later, fuller set of those repeats, about one in nine distances between the minima, and one in seven Huang–Rhys factors, moved by 10% or more. Searching 26 crossings in all coordinates changed their barriers by about 20% of their mean, and lowered 5 by over 0.1 eV. In a small cell, VASP's HSE06 repeated 172 sums of the two relaxation energies to 0.3% of their mean in the wider gaps, and to 0.5% in the narrower. In one more it ended in another electronic state, and was 55% higher. A barrier that rests on an extended curve is rough. Searching 47 defects again, with three times the random moves, found a state that was over 0.1 eV lower at 5 of their 154 stable charges (3%), all in oxides.", "definitions": "Q is the mass-weighted distance along the straight line from the higher charge's minimum (x = 0) to the lower's (x = 1). A charge's relaxation energy is its energy at the other's structure above its own minimum. Its phonon energy is from the cell's curvature along Q about that minimum, and its Huang–Rhys factor counts the phonons in its relaxation. A barrier on the curves is the least classical energy at which the two states meet, with the carrier at its band's edge. Tunnelling or a crossing off the line can make a real activation energy far lower, and a repulsive centre's field adds to it. Marcus's is (released − λ)²/4λ, for the mean relaxation energy λ, where the two are within twofold. A capture is inverted if it releases more than the final charge's relaxation energy. Light's energies are vertical ones, between the level and that band's edge. They're given where they lie in the gap and both charges keep the carrier on the defect, and don't show that it glows. A width is at half height, for a Gaussian. It takes one vibration along the line for all those in the cell, and so is narrower than they would give wherever soft and stiff ones both take part. A cross-section is for direct capture by many phonons alone, into one final structure, and is the coefficient over √(3kT/m), with the density-of-states mass. It leaves out capture through excited or hydrogen-like states, other vibrations, Auger capture and light, so a real one can be far larger. The carrier is taken to be in its band, though many oxides trap holes by themselves. A host's atom between the sites, with an empty site beside it, has sometimes just swung aside by about 1 Å, with its bonds whole. A small v is a vacancy.", "band_gap_eV": {"HSE06": 5.59, "DD-r²SCAN": 6.65, "HISS": 6.62, "r²SCAN": 4.91}, "level_above_valence_band_eV": {"HSE06": 1.78, "DD-r²SCAN": 2.23, "HISS": 2.18, "r²SCAN": 1.22}, "distance_between_the_minima_u½Å": {"HSE06": 1.73, "DD-r²SCAN": 1.77, "HISS": 1.76, "r²SCAN": 1.79}, "longest_move_of_an_atom_Å": {"HSE06": 0.14, "DD-r²SCAN": 0.15, "HISS": 0.15, "r²SCAN": 0.16}, "part_of_each_relaxation_energy_from_ions_beyond_the_cell_eV": 0.2, "states": [{"charge": 2, "net_spin_μB": 3, "structure_in_HSE06": "One Ge lies on a 4-fold site of N, with 4 Al at 2.40 to 2.44 Å and 3 N at 2.96 Å. Of the host's other atoms, these have drawn together: Al–N from 3.08 to 2.11 Å.", "relaxation_energy_eV": {"HSE06": 0.73, "DD-r²SCAN": 0.76, "HISS": 0.79, "r²SCAN": 0.69}, "phonon_energy_meV": {"HSE06": 39, "DD-r²SCAN": 39, "HISS": 40, "r²SCAN": 37}, "Huang_Rhys_factor": {"HSE06": 15.0, "DD-r²SCAN": 16.0, "HISS": 16.0, "r²SCAN": 15.0}}, {"charge": 1, "net_spin_μB": 2, "structure_in_HSE06": "One Ge lies on a 4-fold site of N, with 4 Al at 2.28 to 2.42 Å. Of the host's other atoms, these have drawn together: Al–N from 3.08 to 2.29 Å.", "relaxation_energy_eV": {"HSE06": 0.77, "DD-r²SCAN": 0.8, "HISS": 0.83, "r²SCAN": 0.73}, "phonon_energy_meV": {"HSE06": 40, "DD-r²SCAN": 40, "HISS": 41, "r²SCAN": 37}, "Huang_Rhys_factor": {"HSE06": 16.0, "DD-r²SCAN": 17.0, "HISS": 17.0, "r²SCAN": 16.0}}], "electron_capture": {"reaction": "Ge_N(+2) + e⁻ → Ge_N(+1)", "centre": "attractive", "energy_released_eV": {"HSE06": 3.82, "DD-r²SCAN": 4.41, "HISS": 4.44, "r²SCAN": 3.68}, "barrier_rests_on_an_extended_curve_in": "HSE06, DD-r²SCAN, HISS and r²SCAN", "barrier_on_the_curves_eV": {"HSE06": "over 2.5", "DD-r²SCAN": "over 2.5", "HISS": "over 2.5", "r²SCAN": "over 2.5"}, "Marcus's_barrier_eV": {"HSE06": "over 2.5", "DD-r²SCAN": "over 2.5", "HISS": "over 2.5", "r²SCAN": "over 2.5"}, "emitted_light_eV": {"HSE06": 3.05, "DD-r²SCAN": 3.62, "HISS": 3.62, "r²SCAN": 2.95}, "its_width_at_0_K_eV": {"HSE06": 0.5, "DD-r²SCAN": 0.51, "HISS": 0.52, "r²SCAN": 0.49}, "absorbed_light_that_frees_the_carrier_eV": {"HSE06": 4.55, "DD-r²SCAN": 5.17, "HISS": 5.23, "r²SCAN": 4.37}, "doubts_on_the_cross_section": "In HSE06 the capture releases over three times its relaxation energy, where one vibration gives far too little, and other routes usually take over. An attractive centre often captures much faster through its hydrogen-like states.", "direct_multiphonon_cross_section_at_300_K_cm²": {"HSE06": "under 1e-24", "DD-r²SCAN": "under 1e-24", "HISS": "under 1e-24", "r²SCAN": "under 1e-24"}, "in_HSE06": {"coupling_eV_per_u½Å": 0.0044, "coupling_taken_at": "Ge_N(+1)", "Sommerfeld_factor_at_300_K": 22.0}}, "hole_capture": {"reaction": "Ge_N(+1) + h⁺ → Ge_N(+2)", "centre": "repulsive", "energy_released_eV": {"HSE06": 1.78, "DD-r²SCAN": 2.23, "HISS": 2.18, "r²SCAN": 1.22}, "Marcus's_barrier_eV": {"HSE06": 0.36, "DD-r²SCAN": 0.68, "HISS": 0.58, "r²SCAN": 0.09}, "emitted_light_eV": {"HSE06": 1.05, "DD-r²SCAN": 1.47, "HISS": 1.39, "r²SCAN": 0.53}, "its_width_at_0_K_eV": {"HSE06": 0.48, "DD-r²SCAN": 0.49, "HISS": 0.5}, "absorbed_light_that_frees_the_carrier_eV": {"HSE06": 2.54, "DD-r²SCAN": 3.03, "HISS": 3.0, "r²SCAN": 1.95}, "direct_multiphonon_cross_section_at_300_K_cm²": {"HSE06": 1.1e-22, "DD-r²SCAN": "under 1e-24", "HISS": 1.7e-24, "r²SCAN": 2e-20}, "in_HSE06": {"coupling_eV_per_u½Å": 0.0041, "coupling_taken_at": "Ge_N(+2)", "Sommerfeld_factor_at_300_K": 0.0011, "coefficient_at_300_K_cm³_per_s": 1e-15, "cross_section_cm²": {"150 K": 6e-24, "450 K": 7.1e-22}, "its_activation_energy_near_300_K_eV": 0.11}}, "agreement_between_methods": {"the_level_lies": {"in the gap's lower half": "HSE06, DD-r²SCAN, HISS and r²SCAN"}, "the_lower_barrier_on_the_curves_is": {"the hole's": "HSE06, DD-r²SCAN, HISS and r²SCAN"}, "the_electron's_capture_is": {"inverted": "HSE06, DD-r²SCAN, HISS and r²SCAN"}, "the_hole's_capture_is": {"inverted": "HSE06, DD-r²SCAN, HISS and r²SCAN"}, "range_of_λ_among_the_hybrids_as_percent_of_its_mean": 8}, "atoms_in_HSE06": {"orbital_that_takes_the_carrier": "By Löwdin's projections at x = 0.5 and one k-point, which can make like atoms differ, it has 51% on Ge1 (mostly p) and 8% on Al3 (mostly p), and 3% on the half of the atoms that is furthest from the defect.", "bonds_and_near_distances_that_change_most_Å_from_+2_to_+1": ["Al4–N1 2.114 → 2.285", "Al3–Ge1 2.404 → 2.279", "Al1–Ge1 2.402 → 2.321", "Al2–Ge1 2.402 → 2.322", "Al4–Al6 2.607 → 2.681", "Al5–Al4 2.608 → 2.681"], "columns": "atom | place at x = 0, in Å from the defect's middle | move to x = 1, in Å | moments at x = 0 and 1, in μB | Bader charges likewise", "nearest_atoms": ["Ge1 | 0.00 0.00 0.00 | 0.00 -0.03 0.12 | 1.28 0.84 | -0.98 -1.58", "Al1 | 1.88 1.09 1.03 | -0.07 0.04 -0.02 | 0.17 0.12 | 2.41 2.40", "Al2 | -1.87 1.10 1.03 | 0.07 0.04 -0.02 | 0.17 0.12 | 2.41 2.40", "Al3 | 0.00 -2.17 1.03 | 0.00 0.02 -0.07 | 0.17 0.07 | 2.41 2.41", "Al4 | 0.00 0.01 -2.44 | 0.00 -0.03 0.14 | 0.10 0.11 | 2.46 2.44", "N1 | 0.00 0.01 -4.55 | 0.00 -0.01 -0.03 | 0.00 0.00 | -2.52 -2.51", "Al5 | -1.65 0.96 -4.21 | 0.03 -0.01 0.02 | 0.01 0.01 | 2.48 2.48", "Al6 | 1.66 0.96 -4.21 | -0.03 -0.01 0.02 | 0.01 0.01 | 2.48 2.48"]}, "curves_in_HSE06": {"columns": "x | Q in u½Å | the cell's energy in eV above its own minimum, of Ge_N(+2) | of Ge_N(+1). Brackets mark a point that the curve leaves out, as one charge's electrons are changing their state there or before it, and a dash one that wasn't obtained.", "points": ["-2.09 | -3.61 | 2.618 | –", "-1.56 | -2.69 | 1.411 | –", "-1.03 | -1.78 | 0.608 | –", "-0.51 | -0.88 | 0.144 | (1.146)", "0.00 | 0.00 | 0.000 | 0.565", "0.25 | 0.43 | 0.034 | 0.318", "0.50 | 0.86 | 0.134 | 0.141", "0.75 | 1.29 | 0.300 | 0.035", "1.00 | 1.73 | 0.530 | 0.000", "1.50 | 2.58 | 1.168 | 0.140", "2.03 | 3.50 | 2.111 | 0.598", "2.58 | 4.45 | 3.332 | 1.397", "3.16 | 5.45 | (4.861) | 2.594"]}, "host_crystal": {"primitive_cell_Å": ["3.1071 0.0000 0.0000", "-1.5536 2.6908 0.0000", "0.0000 0.0000 4.9789"], "supercell_matrix": [[-4, 0, 0], [1, -2, 2], [2, 5, 0]], "nearest_image_Å": 12.4, "means_over_directions_in_r²SCAN": {"optical_permittivity": 4.24, "static_permittivity": 8.23, "mean_longitudinal_optical_phonon_meV": 113}, "masses_of_one_band_and_valley_in_HSE06": {"electron": {"density_of_states": 0.3, "harmonic_mean": 0.3}, "hole": {"density_of_states": 1.6, "harmonic_mean": 0.64}}}, "run_times": ["HSE06 relaxation and search for lower electronic states in our DFT code, 3 runs (160 atoms): 15 to 31 s each on one H100.", "HSE06 in our DFT code: both charges' relaxations, the points of both curves, and the searches for lower electronic states (160 atoms): 137 s on one H100.", "HSE06 relaxation of the perfect supercell, and band edges in the primitive cell, in our DFT code (160 atoms): 16 s on one H200.", "HSE06 electron–phonon couplings with the band edges in our DFT code (160 atoms): 102 s on one H100.", "DD-r²SCAN in our DFT code: both charges' relaxations, the points of both curves, and the searches for lower electronic states (160 atoms): 185 s on one H100.", "DD-r²SCAN relaxation of the perfect supercell, and band edges in the primitive cell, in our DFT code (160 atoms): 17 s on one H200.", "HISS in our DFT code: both charges' relaxations, the points of both curves, and the searches for lower electronic states (160 atoms): 178 s on one H100.", "HISS relaxation of the perfect supercell, and band edges in the primitive cell, in our DFT code (160 atoms): 34 s on one H200.", "r²SCAN in our DFT code: both charges' relaxations, the points of both curves, and the searches for lower electronic states (160 atoms): 1,913 s on 32 vCPUs (Intel Xeon).", "r²SCAN relaxation of the perfect supercell, and band edges in the primitive cell, in our DFT code (160 atoms): 12 s on one H200."]}